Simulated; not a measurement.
{"formula": "V3Ru2Pt3", "space_group": "Immm", "property": "electric field gradients and quadrupole couplings", "method": {"name": "r²SCAN", "program": "dft", "known_error": "These runs use the DFT code's usual PAW data, as the ground state did."}, "notes": ["The gradients are for atoms at rest. Vzz is the tensor's principal value of largest size. A coupling is the size of eQVzz/h, for the isotope's tabulated quadrupole moment Q (Stone, IAEA, INDC(NDS)-0833, 2021). A site's number counts its element's sites in the structure's order.", "Spin–orbit coupling is left out, which can move the gradients at and beside Pt. In our tests it moved some heavy elements' by next to nothing, and Bi's in Bi₂Se₃ by over half.", "The gradients are those of the magnetic state, whose order, uneven filling of the orbitals or slight distortion can give a site a gradient or an asymmetry that the structure's symmetry forbids. Where it makes a site's atoms differ, the largest is given. An NQR line leaves out the hyperfine field of that order, which would split it.", "The remaining notes are on the crystal's structure and ground state.", "r²SCAN can give a metal moments that are too large, or that the real one lacks, and can choose the wrong order.", "r²SCAN's large moments on V made several metals' volumes over 5% too large in our tests."], "caution": "Some of these results are doubtful; see the notes after them.", "values": {"sites": {"V1": {"Vzz_1e21_V_per_m2": -2.11, "asymmetry": 0.84, "isotope": "51V", "quadrupole_coupling_size_MHz": 2.65, "highest_NQR_line_MHz": 0.525}, "V2": {"Vzz_1e21_V_per_m2": 0.89, "asymmetry": 0.92, "isotope": "51V", "quadrupole_coupling_size_MHz": 1.12, "highest_NQR_line_MHz": 0.218}, "Ru": {"Vzz_1e21_V_per_m2": -1.49, "asymmetry": 0.09, "isotope": "101Ru", "quadrupole_coupling_size_MHz": 16.6, "highest_NQR_line_MHz": 4.97}, "Pt1": {"Vzz_1e21_V_per_m2": 8.58, "asymmetry": 0.6, "Vzz_axis": "along a"}, "Pt2": {"Vzz_1e21_V_per_m2": 7.04, "asymmetry": 0.12, "Vzz_axis": "along a"}}}, "structure": {"cell": {"a": 3.788, "b": 3.909, "c": 15.322}, "sites": [["V", "2a", 0, 0, 0], ["V", "4j", 0.5, 0, 0.3616], ["Ru", "4i", 0, 0, 0.2537], ["Pt", "2c", 0.5, 0.5, 0], ["Pt", "4j", 0.5, 0, 0.1224]], "relaxed_in": "r²SCAN", "starting_structure": "a calculated one from the Alexandria database"}, "ground_state": {"method": "r²SCAN", "program": "dft", "energy_above_hull_meV_per_atom": 62, "magnetic_order": "antiferromagnetic"}, "notes_on_the_results": {"notes": ["By Löwdin's projections in the DFT code, Pt1's d orbitals hold 8.92 electrons, and dxy + dx²−y² − (dxz + dyz)/2 − dz² is −0.05, with z along the axis of Vzz; Pt2's d orbitals hold 8.87 electrons, and dxy + dx²−y² − (dxz + dyz)/2 − dz² is −0.03, with z along the axis of Vzz. These counts move charge from anions to cations, so they compare only between sites with like neighbours, and to about 0.03 electron. A positive imbalance makes Vzz more positive, but uneven p orbitals, which aren't counted, often outweigh it.", "The gradient at Pt1 and Pt2 is what is left of large parts that cancel.", "At V1, V2 and Ru, a coarser mesh of k-points may change the gradient by up to a quarter, or by 0.04 × 10²¹ V/m² where it is small.", "We haven't compared a gradient at Pt1 and Pt2 with measurement, so the known error doesn't cover it.", "Where the asymmetry is near 1, Vzz's sign and axis say little.", "The remaining notes are on the crystal's structure and ground state.", "In its magnetic order, a distortion shifts atoms by up to 0.01 Å, which is averaged out in the structure that is given."]}, "run_times": {"this_property": ["r²SCAN single point with electric field gradients (16 atoms, 864 k-points, spin-polarised): 3.7 min on 16 vCPUs (Intel Xeon).", "r²SCAN single point with electric field gradients on a coarser k-mesh as a check (16 atoms, 400 k-points, spin-polarised): 10 min on 16 vCPUs (Intel Xeon).", "r²SCAN single point (16 atoms, 400 k-points, spin-polarised): 2.0 min on 16 vCPUs (AMD EPYC).", "Together these used 4.3 vCPU-hours."]}}